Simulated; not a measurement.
{"material": "amorphous Ta₅₄Si₃₄Ti₁₂ oxide", "family": "optical oxide films and glasses", "design": {"base": "Ta", "second": "Si", "second_percent": 34, "third": "Ti", "third_percent": 12, "fourth": null, "fourth_percent": 0}, "nominal_atomic_percent": {"O": 69.42, "Si": 10.4, "Ta": 16.51, "Ti": 3.67}, "method": "One cell of this glass, which learned potentials quenched from the melt and DFT then relaxed. One cell's values scatter about the glass's. Springs kept the hot anions from pairing. So fast a quench leaves more disorder than a real glass has, and the composition may really crystallise or unmix. VASP then calculated the cells in r²SCAN+rVV10 at one k-point, without spin. A cell counts as relaxed if no force is over 0.15 eV/Å. A learned potential proposes how the ions follow a strain or a field, and directions in which it slides are pinned. That can leave one cell's modulus a fifth too high. The moduli are Voigt's averages, an upper bound. Neighbours are counted within 1.32 times the cation's usual distance to its three nearest anions, and their means are over the cations. The mean bond length averages each kind of bond's median. The formation energy is from the elements' crystals and molecules, whose runs had their own cutoff and k-meshes, with no correction. The electrons' responses are plain r²SCAN's. The spectrum is of independent electrons on a finer mesh, with the empty bands raised by HSE06's shift. Tauc's line is fitted where α is 30,000 to 200,000 per cm, and no gap is given where it ends well below the cells' lowest transitions. The index is at 633 nm, from ε∞ in a finite field, with that spectrum's dispersion.", "check_against_measurements": {"summary": "Against measurements on dense films and bulk glasses of oxides and oxynitrides, this method's mean error, and its root-mean-square error in a change, were: density 1% low and 5% (45 cases); Young's modulus 18% low and 21% (29 cases); index 1% high and 3% (34 cases); dielectric constant κ 3% low and 37% (76 cases); Tauc gap 13% low and 23% (31 cases, and 1 with no value). Over amorphous materials of all sorts, they were 1% high and 2% for 50 bond lengths, and 1% high and 13% for 53 coordination numbers. No formation energy or thermal conductivity was compared.", "properties": {"density": {"bar": "met", "least_change_taken_as_resolved": "12%"}, "Young's modulus": {"bar": "missed, with an error in a change of 21% (23% among films), against a bar of 11% and 64% for predicting no change", "least_change_taken_as_resolved": "26%"}, "refractive index": {"bar": "missed, with an error in a change of 4.1% among films, against a bar of 3.5% and 19% for predicting no change", "least_change_taken_as_resolved": "7%"}, "dielectric constant κ": {"bar": "missed, with an error in a change of 37% (45% among films), against a bar of 15% and 90% for predicting no change", "least_change_taken_as_resolved": "57%"}, "Tauc gap": {"bar": "missed, with an error in a change of 23%, against a bar of 9% and 39% for predicting no change", "least_change_taken_as_resolved": "26%"}, "mean bond length": {"bar": "missed, with an error in a change of 2.7% among films, against a bar of 2% and 22% for predicting no change", "least_change_taken_as_resolved": "4%"}, "mean coordination number": {"bar": "missed, with an error in a change of 13% (15% among films), against a bar of 10% and 69% for predicting no change", "least_change_taken_as_resolved": "17%"}}}, "atoms_in_the_cell": {"O": 68, "Si": 10, "Ta": 16, "Ti": 4}, "density_g_per_cm3": 5.62, "youngs_modulus_gpa": 94.148, "mean_coordination": 5.033, "mean_bond_length_angstrom": 1.857, "formation_energy_ev_per_atom": -3.025, "static_dielectric_constant": 13.38, "refractive_index": 1.965, "tauc_gap_ev": 4.453, "bulk_modulus_gpa": 56.207, "shear_modulus_gpa": 38.559, "electronic_dielectric_constant": 3.719, "hse06_gap_between_levels_at_gamma_ev": 4.739, "failures": [], "structure_from_the_learned_potential": {"cubic_cell_side_angstrom": 10.997, "positions_angstrom": {"O": [[0.637, 1.12, 7.373], [5.355, 3.947, 2.129], [7.568, 7.578, 3.971], [0.082, 6.353, 6.29], [0.869, 10.869, 4.905], [1.696, 2.665, 9.53], [3.246, 5.041, 10.011], [7.614, 1.813, 3.549], [4.893, 9.264, 5.098], [4.448, 3.559, 4.705], [8.094, 1.099, 7.572], [1.522, 6.9, 2.687], [7.682, 5.529, 2.5], [5.774, 1.577, 5.964], [0.572, 4.563, 3.299], [3.932, 2.588, 0.239], [9.786, 2.849, 2.382], [7.981, 3.313, 5.973], [5.148, 7.873, 2.185], [4.889, 6.058, 3.755], [10.608, 3.739, 6.077], [3.115, 7.658, 8.616], [3.151, 0.936, 5.023], [10.02, 9.066, 10.79], [10.746, 9.176, 6.768], [7.356, 8.744, 0.953], [7.904, 3.722, 0.72], [2.46, 5.457, 4.764], [6.104, 5.779, 0.505], [4.922, 9.841, 0.854], [9.315, 0.322, 1.7], [2.088, 8.822, 10.812], [1.611, 9.865, 8.52], [7.698, 9.759, 9.482], [0.163, 9.035, 2.03], [1.046, 3.238, 1.147], [0.189, 0.441, 10.27], [1.978, 3.058, 6.038], [4.31, 4.222, 7.182], [8.583, 6.38, 0.16], [2.795, 9.565, 2.767], [8.47, 7.833, 6.282], [8.468, 1.473, 10.594], [6.535, 9.853, 3.219], [6.17, 8.24, 6.818], [8.816, 5.433, 7.299], [3.493, 6.869, 0.846], [1.027, 2.074, 3.664], [5.727, 6.221, 8.575], [3.728, 1.239, 2.604], [4.518, 10.019, 7.96], [4.027, 6.734, 6.495], [5.728, 0.994, 9.276], [9.858, 6.953, 2.836], [6.422, 5.59, 5.977], [8.549, 7.405, 8.743], [9.677, 1.425, 5.321], [9.023, 5.354, 4.694], [0.356, 8.346, 4.492], [2.353, 9.028, 6.07], [3.2, 0.322, 9.932], [3.509, 1.441, 7.782], [1.237, 0.427, 1.76], [2.976, 4.812, 2.099], [7.748, 10.517, 5.462], [6.433, 1.371, 1.306], [0.415, 7.584, 8.848], [1.989, 5.275, 7.693]], "Si": [[7.621, 5.299, 0.9], [0.207, 7.795, 3.015], [9.108, 4.447, 6.014], [0.333, 3.115, 2.601], [1.775, 8.409, 9.22], [6.093, 9.165, 1.853], [8.544, 6.36, 3.555], [4.317, 0.415, 8.769], [1.942, 5.42, 3.205], [0.842, 9.397, 5.59]], "Ta": [[2.447, 3.571, 10.911], [3.413, 8.72, 1.214], [10.802, 10.541, 0.962], [4.102, 8.669, 6.678], [1.513, 0.714, 9.01], [7.571, 0.602, 9.226], [4.773, 5.826, 1.885], [8.464, 8.212, 10.506], [6.861, 9.0, 5.001], [0.443, 1.746, 5.601], [7.146, 6.621, 7.344], [7.661, 1.523, 5.411], [3.973, 2.245, 6.002], [3.82, 5.686, 8.29], [8.239, 1.997, 1.571], [10.098, 7.49, 7.346]], "Ti": [[4.961, 2.272, 1.745], [4.688, 5.245, 5.334], [1.282, 4.852, 6.161], [2.365, 0.37, 3.287]]}}, "structure_relaxed_by_dft": {"cubic_cell_side_angstrom": 10.96, "positions_angstrom": {"O": [[0.656, 1.123, 7.339], [5.345, 3.928, 2.098], [7.533, 7.544, 3.929], [0.093, 6.334, 6.232], [0.843, 10.816, 4.864], [1.71, 2.668, 9.549], [3.297, 5.001, 10.0], [7.546, 1.822, 3.54], [4.884, 9.195, 5.077], [4.447, 3.526, 4.663], [8.089, 1.129, 7.537], [1.529, 6.885, 2.684], [7.585, 5.532, 2.439], [5.738, 1.564, 5.976], [0.587, 4.559, 3.343], [3.883, 2.519, 0.281], [9.698, 2.911, 2.459], [7.934, 3.311, 5.976], [5.168, 7.853, 2.128], [4.858, 6.043, 3.71], [10.577, 3.719, 6.037], [3.103, 7.62, 8.602], [3.078, 0.941, 5.067], [10.016, 9.07, 10.71], [10.684, 9.15, 6.747], [7.362, 8.76, 0.942], [7.9, 3.714, 0.666], [2.499, 5.437, 4.744], [6.082, 5.743, 0.408], [4.906, 9.871, 0.894], [9.334, 0.368, 1.745], [2.06, 8.788, 10.791], [1.607, 9.841, 8.495], [7.663, 9.73, 9.414], [0.15, 8.999, 2.004], [0.994, 3.207, 1.167], [0.186, 0.473, 10.235], [1.975, 3.069, 6.01], [4.27, 4.169, 7.144], [8.584, 6.372, 0.13], [2.794, 9.508, 2.815], [8.418, 7.822, 6.232], [8.467, 1.453, 10.582], [6.542, 9.842, 3.23], [6.138, 8.207, 6.834], [8.813, 5.443, 7.242], [3.471, 6.849, 0.849], [1.024, 2.062, 3.643], [5.702, 6.146, 8.546], [3.768, 1.208, 2.68], [4.505, 9.98, 7.952], [4.003, 6.695, 6.478], [5.72, 1.012, 9.264], [9.819, 6.886, 2.767], [6.397, 5.565, 5.928], [8.511, 7.375, 8.691], [9.636, 1.425, 5.279], [8.975, 5.304, 4.626], [0.283, 8.302, 4.466], [2.316, 8.966, 6.036], [3.198, 0.297, 9.943], [3.476, 1.425, 7.795], [1.295, 0.411, 1.752], [2.958, 4.773, 2.057], [7.723, 10.489, 5.482], [6.42, 1.343, 1.288], [0.408, 7.538, 8.81], [1.96, 5.242, 7.687]], "Si": [[7.601, 5.288, 0.832], [0.188, 7.753, 2.98], [9.076, 4.431, 5.966], [0.299, 3.125, 2.623], [1.758, 8.387, 9.197], [6.098, 9.174, 1.852], [8.494, 6.324, 3.498], [4.312, 0.408, 8.775], [1.96, 5.405, 3.19], [0.808, 9.347, 5.553]], "Ta": [[2.445, 3.581, 10.955], [3.408, 8.712, 1.23], [10.796, 10.53, 0.955], [4.069, 8.635, 6.66], [1.537, 0.746, 8.986], [7.564, 0.619, 9.187], [4.791, 5.809, 1.832], [8.45, 8.217, 10.449], [6.865, 8.954, 5.01], [0.451, 1.741, 5.571], [7.104, 6.589, 7.32], [7.638, 1.517, 5.403], [3.957, 2.265, 6.02], [3.787, 5.656, 8.269], [8.216, 2.005, 1.572], [10.055, 7.451, 7.311]], "Ti": [[4.954, 2.234, 1.77], [4.664, 5.221, 5.281], [1.281, 4.843, 6.125], [2.366, 0.352, 3.316]]}}, "run_times": ["melt and quench on the learned potential PET-MAD-S 1.6 (with VASP's single points, to correct its pressure), 6 runs (98 to 102 atoms): 6,349 to 8,073 s each on 4 vCPUs (AMD EPYC).", "r²SCAN+rVV10 relaxation in VASP, 6 runs (98 to 102 atoms): 598 to 1,772 s each on 16 vCPUs (AMD EPYC, Intel Xeon).", "r²SCAN response to a field in VASP, 4 runs (98 atoms): 1,966 to 2,519 s each on 16 vCPUs (AMD EPYC).", "r²SCAN+rVV10 force constants in VASP, 4 runs (98 atoms): 497 to 1,247 s each on 16 vCPUs (AMD EPYC, Intel Xeon).", "r²SCAN+rVV10 elastic constants in VASP, 6 runs (98 to 102 atoms): 774 to 2,236 s each on 16 vCPUs (AMD EPYC, Intel Xeon).", "HSE06 levels in VASP, 4 runs (98 atoms): 189 to 272 s each on 16 vCPUs (AMD EPYC, Intel Xeon).", "r²SCAN optical spectrum in VASP, 4 runs (98 atoms): 435 to 930 s each on 16 vCPUs (AMD EPYC, Intel Xeon).", "r²SCAN response to a field in VASP (again, by damped steps, as the Born charges had missed their sum rule), 2 runs (98 atoms): 3,152 to 3,629 s each on 16 vCPUs (AMD EPYC)."]}